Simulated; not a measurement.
{"material": "amorphous La₀.₉Lu₀.₁O₁.₅ on GaN", "family": "amorphous insulators on GaN and silicon carbide", "design": {"channel": "GaN", "host": "La", "guest": "Lu", "share": 0.1, "nitrogen": 0}, "what": "one periodic stack of amorphous La₀.₉Lu₀.₁O₁.₅ and GaN(0001), with two interfaces", "formula": "Ga120La36Lu4H18N120O69", "method": "Quenched from the melt with the learned potential PET-MAD, and partly relaxed in r²SCAN with the channel's inner planes held. The barriers use this stack's line-up, HSE06 edges for the channel, and dielectric-dependent PBE0 edges for the vibrating glass. The channel is two mirrored halves, whose backs are capped with hydrogen and face each other across a gap.", "check_against_measurements": {"summary": "Barriers for holes were compared with 18 photoemission values from three groups, mostly of simple oxides on GaN. A change of insulator within one group's values was 0.63 eV off, against 1.03 eV for predicting no change, but among the metal oxides alone it was hardly better than predicting no change. Barriers for electrons failed the same check (1.6 eV off, no better than no change), and oxynitrides, the interface's own dipole and the other properties are unchecked.", "properties": {"barrier for holes": {"bar": "missed, with an error in a change of 0.63 eV, where 0.5 was allowed and predicting no change gives 1.03", "least_change_taken_as_resolved": "0.65 eV"}}, "failed": {"barrier for electrons": "an error in a change of 1.63 eV, against a bar of 0.50 and 1.60 for predicting no change"}}, "known_limit": "Against 12 measured cases on GaN and SiC, ten of this method's conduction edges were within about 0.8 eV, as often high as low. MgO's was about 3 eV too low, and that of an oxide of Al and Ti 1.5 eV too high. So a change in the barrier for electrons between insulators was no better than predicting none.", "caveats": ["By our own rule, a cell is partly crystallised if its cations' strongest Bragg peak is over half a perfect crystal's. Glassy ones have 0.15 to 0.4 of it, and some lie between.", "The hybrid's gaps of these glasses can miss those of real films by about 2 eV either way. Silica's is 9.9 eV against a measured 8.9 (Afanas'ev and Stesmans, 2000), and MgO's barriers on GaN are 2.3 eV for holes and 0.1 for electrons, against a measured 1.2 and 2.8 (Supardan and colleagues, 2019)."], "against_photoemission": "This very pair wasn't compared. In the check's La₂O₃ on GaN, the barrier for holes is 0.97 eV below one group's measured value. This design may miss by another amount.", "quench_ps": 13.8, "partly_crystallised": false, "strongest_bragg_peak_of_the_cations": 0.289, "barriers_ev": {"electrons": 2.097, "holes": -0.251}, "r2scan_gap_at_one_k_point_ev": 1.584, "largest_force_left_ev_angstrom": 0.523, "structure_from_learned_potential": {"lattice_angstrom": [[9.567, 5.524, 0.0], [-9.567, 5.524, 0.0], [0.0, 0.0, 49.286]], "sites_fractional": [["Ga", 0.0002, 0.5021, 0.5709], ["Ga", 0.1718, 0.8378, 0.5695], ["Ga", 0.9923, 0.9874, 0.5714], ["Ga", 0.1642, 0.3305, 0.5697], ["Ga", 0.3334, 0.6722, 0.5697], ["Ga", 0.3339, 0.1643, 0.5599], ["Ga", 0.489, 0.4966, 0.5701], ["Ga", 0.664, 0.8341, 0.5613], ["Ga", 0.5059, 0.0133, 0.5698], ["Ga", 0.6663, 0.3304, 0.5619], ["Ga", 0.8193, 0.6608, 0.5692], ["Ga", 0.8373, 0.1655, 0.5717], ["N", 0.165, 0.6684, 0.5565], ["N", 0.3356, 0.999, 0.5542], ["N", 0.1622, 0.1594, 0.5569], ["N", 0.3273, 0.5009, 0.5561], ["N", 0.5002, 0.8416, 0.5564], ["N", 0.5005, 0.3345, 0.5552], ["N", 0.6558, 0.6623, 0.5554], ["N", 0.8354, 0.9992, 0.5562], ["N", 0.6749, 0.1689, 0.555], ["N", 0.8318, 0.5002, 0.5564], ["N", 0.9949, 0.8246, 0.557], ["N", 0.9985, 0.3338, 0.5572], ["Ga", 0.1661, 0.6664, 0.5169], ["Ga", 0.3331, 0.997, 0.5149], ["Ga", 0.1633, 0.166, 0.5159], ["Ga", 0.332, 0.5003, 0.5168], ["Ga", 0.4976, 0.8337, 0.5158], ["Ga", 0.5009, 0.3356, 0.5145], ["Ga", 0.6657, 0.6646, 0.5154], ["Ga", 0.8359, 0.0023, 0.516], ["Ga", 0.6681, 0.165, 0.5156], ["Ga", 0.8361, 0.5021, 0.516], ["Ga", 1.0, 0.8326, 0.5171], ["Ga", 0.9995, 0.3339, 0.5173], ["N", 0.0, 0.5, 0.5036], ["N", 0.1667, 0.8333, 0.5036], ["N", 0.0, 0.0, 0.5036], ["N", 0.1667, 0.3333, 0.5036], ["N", 0.3333, 0.6667, 0.5036], ["N", 0.3333, 0.1667, 0.5036], ["N", 0.5, 0.5, 0.5036], ["N", 0.6667, 0.8333, 0.5036], ["N", 0.5, 0.0, 0.5036], ["N", 0.6667, 0.3333, 0.5036], ["N", 0.8333, 0.6667, 0.5036], ["N", 0.8333, 0.1667, 0.5036], ["Ga", 0.0, 0.5, 0.4639], ["Ga", 0.1667, 0.8333, 0.4639], ["Ga", 0.0, 0.0, 0.4639], ["Ga", 0.1667, 0.3333, 0.4639], ["Ga", 0.3333, 0.6667, 0.4639], ["Ga", 0.3333, 0.1667, 0.4639], ["Ga", 0.5, 0.5, 0.4639], ["Ga", 0.6667, 0.8333, 0.4639], ["Ga", 0.5, 0.0, 0.4639], ["Ga", 0.6667, 0.3333, 0.4639], ["Ga", 0.8333, 0.6667, 0.4639], ["Ga", 0.8333, 0.1667, 0.4639], ["N", 0.1667, 0.6667, 0.4509], ["N", 0.3333, 1.0, 0.4509], ["N", 0.1667, 0.1667, 0.4509], ["N", 0.3333, 0.5, 0.4509], ["N", 0.5, 0.8333, 0.4509], ["N", 0.5, 0.3333, 0.4509], ["N", 0.6667, 0.6667, 0.4509], ["N", 0.8333, 1.0, 0.4509], ["N", 0.6667, 0.1667, 0.4509], ["N", 0.8333, 0.5, 0.4509], ["N", 0.0, 0.8333, 0.4509], ["N", 1.0, 0.3333, 0.4509], ["Ga", 0.1667, 0.6667, 0.4112], ["Ga", 0.3333, 1.0, 0.4112], ["Ga", 0.1667, 0.1667, 0.4112], ["Ga", 0.3333, 0.5, 0.4112], ["Ga", 0.5, 0.8333, 0.4112], ["Ga", 0.5, 0.3333, 0.4112], ["Ga", 0.6667, 0.6667, 0.4112], ["Ga", 0.8333, 1.0, 0.4112], ["Ga", 0.6667, 0.1667, 0.4112], ["Ga", 0.8333, 0.5, 0.4112], ["Ga", 0.0, 0.8333, 0.4112], ["Ga", 1.0, 0.3333, 0.4112], ["N", 0.0, 0.5, 0.3982], ["N", 0.1667, 0.8333, 0.3982], ["N", 0.0, 0.0, 0.3982], ["N", 0.1667, 0.3333, 0.3982], ["N", 0.3333, 0.6667, 0.3982], ["N", 0.3333, 0.1667, 0.3982], ["N", 0.5, 0.5, 0.3982], ["N", 0.6667, 0.8333, 0.3982], ["N", 0.5, 0.0, 0.3982], ["N", 0.6667, 0.3333, 0.3982], ["N", 0.8333, 0.6667, 0.3982], ["N", 0.8333, 0.1667, 0.3982], ["Ga", 0.0, 0.5, 0.3585], ["Ga", 0.1667, 0.8333, 0.3585], ["Ga", 0.0, 0.0, 0.3585], ["Ga", 0.1667, 0.3333, 0.3585], ["Ga", 0.3333, 0.6667, 0.3585], ["Ga", 0.3333, 0.1667, 0.3585], ["Ga", 0.5, 0.5, 0.3585], ["Ga", 0.6667, 0.8333, 0.3585], ["Ga", 0.5, 0.0, 0.3585], ["Ga", 0.6667, 0.3333, 0.3585], ["Ga", 0.8333, 0.6667, 0.3585], ["Ga", 0.8333, 0.1667, 0.3585], ["N", 0.1667, 0.6667, 0.3455], ["N", 0.3333, 1.0, 0.3455], ["N", 0.1667, 0.1667, 0.3455], ["N", 0.3333, 0.5, 0.3455], ["N", 0.5, 0.8333, 0.3455], ["N", 0.5, 0.3333, 0.3455], ["N", 0.6667, 0.6667, 0.3455], ["N", 0.8333, 1.0, 0.3455], ["N", 0.6667, 0.1667, 0.3455], ["N", 0.8333, 0.5, 0.3455], ["N", 0.0, 0.8333, 0.3455], ["N", 1.0, 0.3333, 0.3455], ["H", 0.3333, 1.0, 0.3248], ["H", 0.1667, 0.1667, 0.3248], ["H", 0.3333, 0.5, 0.3248], ["H", 0.5, 0.8333, 0.3248], ["H", 0.6667, 0.6667, 0.3248], ["H", 0.6667, 0.1667, 0.3248], ["H", 0.8333, 0.5, 0.3248], ["H", 0.0, 0.8333, 0.3248], ["H", 1.0, 0.3333, 0.3248], ["Ga", 0.0002, 0.4992, 0.9986], ["Ga", 0.1704, 0.8297, 0.0004], ["Ga", 0.9987, 0.0017, 0.01], ["Ga", 0.1732, 0.3354, 0.9991], ["Ga", 0.3294, 0.6605, 0.9994], ["Ga", 0.3234, 0.1581, 0.0], ["Ga", 0.5046, 0.4996, 0.9991], ["Ga", 0.6627, 0.8344, 0.9963], ["Ga", 0.4979, 0.9967, 0.0093], ["Ga", 0.6563, 0.3223, 0.9995], ["Ga", 0.8358, 0.6806, 0.0001], ["Ga", 0.8383, 0.1694, 0.0003], ["N", 0.1649, 0.6625, 0.0135], ["N", 0.3318, 0.9982, 0.0144], ["N", 0.1658, 0.1679, 0.0149], ["N", 0.3386, 0.5002, 0.0129], ["N", 0.497, 0.8286, 0.0131], ["N", 0.4929, 0.3265, 0.0125], ["N", 0.6662, 0.6723, 0.0124], ["N", 0.8281, 0.9968, 0.0129], ["N", 0.6679, 0.1641, 0.0138], ["N", 0.8275, 0.5, 0.0104], ["N", 0.0063, 0.8368, 0.0143], ["N", 0.0037, 0.3353, 0.0127], ["Ga", 0.1666, 0.6653, 0.0527], ["Ga", 0.331, 1.0, 0.0542], ["Ga", 0.1692, 0.1699, 0.0543], ["Ga", 0.3344, 0.5, 0.0524], ["Ga", 0.4995, 0.8295, 0.0534], ["Ga", 0.4993, 0.3332, 0.0523], ["Ga", 0.6661, 0.6673, 0.0522], ["Ga", 0.8293, 0.9991, 0.0535], ["Ga", 0.669, 0.169, 0.054], ["Ga", 0.8331, 0.5001, 0.0516], ["Ga", 0.0006, 0.8311, 0.0542], ["Ga", 0.0017, 0.3347, 0.0523], ["N", 0.0, 0.5, 0.0657], ["N", 0.1667, 0.8333, 0.0657], ["N", 0.0, 0.0, 0.0657], ["N", 0.1667, 0.3333, 0.0657], ["N", 0.3333, 0.6667, 0.0657], ["N", 0.3333, 0.1667, 0.0657], ["N", 0.5, 0.5, 0.0657], ["N", 0.6667, 0.8333, 0.0657], ["N", 0.5, 0.0, 0.0657], ["N", 0.6667, 0.3333, 0.0657], ["N", 0.8333, 0.6667, 0.0657], ["N", 0.8333, 0.1667, 0.0657], ["Ga", 0.0, 0.5, 0.1054], ["Ga", 0.1667, 0.8333, 0.1054], ["Ga", 0.0, 0.0, 0.1054], ["Ga", 0.1667, 0.3333, 0.1054], ["Ga", 0.3333, 0.6667, 0.1054], ["Ga", 0.3333, 0.1667, 0.1054], ["Ga", 0.5, 0.5, 0.1054], ["Ga", 0.6667, 0.8333, 0.1054], ["Ga", 0.5, 0.0, 0.1054], ["Ga", 0.6667, 0.3333, 0.1054], ["Ga", 0.8333, 0.6667, 0.1054], ["Ga", 0.8333, 0.1667, 0.1054], ["N", 0.1667, 0.6667, 0.1184], ["N", 0.3333, 1.0, 0.1184], ["N", 0.1667, 0.1667, 0.1184], ["N", 0.3333, 0.5, 0.1184], ["N", 0.5, 0.8333, 0.1184], ["N", 0.5, 0.3333, 0.1184], ["N", 0.6667, 0.6667, 0.1184], ["N", 0.8333, 1.0, 0.1184], ["N", 0.6667, 0.1667, 0.1184], ["N", 0.8333, 0.5, 0.1184], ["N", 0.0, 0.8333, 0.1184], ["N", 1.0, 0.3333, 0.1184], ["Ga", 0.1667, 0.6667, 0.1581], ["Ga", 0.3333, 1.0, 0.1581], ["Ga", 0.1667, 0.1667, 0.1581], ["Ga", 0.3333, 0.5, 0.1581], ["Ga", 0.5, 0.8333, 0.1581], ["Ga", 0.5, 0.3333, 0.1581], ["Ga", 0.6667, 0.6667, 0.1581], ["Ga", 0.8333, 1.0, 0.1581], ["Ga", 0.6667, 0.1667, 0.1581], ["Ga", 0.8333, 0.5, 0.1581], ["Ga", 0.0, 0.8333, 0.1581], ["Ga", 1.0, 0.3333, 0.1581], ["N", 0.0, 0.5, 0.1711], ["N", 0.1667, 0.8333, 0.1711], ["N", 0.0, 0.0, 0.1711], ["N", 0.1667, 0.3333, 0.1711], ["N", 0.3333, 0.6667, 0.1711], ["N", 0.3333, 0.1667, 0.1711], ["N", 0.5, 0.5, 0.1711], ["N", 0.6667, 0.8333, 0.1711], ["N", 0.5, 0.0, 0.1711], ["N", 0.6667, 0.3333, 0.1711], ["N", 0.8333, 0.6667, 0.1711], ["N", 0.8333, 0.1667, 0.1711], ["Ga", 0.0, 0.5, 0.2108], ["Ga", 0.1667, 0.8333, 0.2108], ["Ga", 0.0, 0.0, 0.2108], ["Ga", 0.1667, 0.3333, 0.2108], ["Ga", 0.3333, 0.6667, 0.2108], ["Ga", 0.3333, 0.1667, 0.2108], ["Ga", 0.5, 0.5, 0.2108], ["Ga", 0.6667, 0.8333, 0.2108], ["Ga", 0.5, 0.0, 0.2108], ["Ga", 0.6667, 0.3333, 0.2108], ["Ga", 0.8333, 0.6667, 0.2108], ["Ga", 0.8333, 0.1667, 0.2108], ["N", 0.1667, 0.6667, 0.2238], ["N", 0.3333, 1.0, 0.2238], ["N", 0.1667, 0.1667, 0.2238], ["N", 0.3333, 0.5, 0.2238], ["N", 0.5, 0.8333, 0.2238], ["N", 0.5, 0.3333, 0.2238], ["N", 0.6667, 0.6667, 0.2238], ["N", 0.8333, 1.0, 0.2238], ["N", 0.6667, 0.1667, 0.2238], ["N", 0.8333, 0.5, 0.2238], ["N", 0.0, 0.8333, 0.2238], ["N", 1.0, 0.3333, 0.2238], ["H", 0.3333, 1.0, 0.2445], ["H", 0.1667, 0.1667, 0.2445], ["H", 0.3333, 0.5, 0.2445], ["H", 0.5, 0.8333, 0.2445], ["H", 0.6667, 0.6667, 0.2445], ["H", 0.6667, 0.1667, 0.2445], ["H", 0.8333, 0.5, 0.2445], ["H", 0.0, 0.8333, 0.2445], ["H", 1.0, 0.3333, 0.2445], ["O", 0.033, 0.0886, 0.9129], ["La", 0.7744, 0.2782, 0.6372], ["O", 0.8627, 0.7329, 0.9636], ["O", 0.4443, 0.4134, 0.8199], ["O", 0.2182, 0.6749, 0.7699], ["O", 0.8292, 0.2479, 0.8491], ["O", 0.3237, 0.6482, 0.9624], ["La", 0.6977, 0.2973, 0.8794], ["La", 0.5326, 0.5496, 0.7803], ["O", 0.0046, 0.7151, 0.801], ["La", 0.4872, 0.6475, 0.934], ["La", 0.655, 0.0671, 0.7037], ["La", 0.9113, 0.4557, 0.8199], ["O", 0.6357, 0.8511, 0.9599], ["O", 0.2984, 0.4283, 0.7693], ["O", 0.0962, 0.498, 0.909], ["O", 0.3784, 0.9742, 0.788], ["O", 0.9965, 0.3697, 0.6621], ["O", 0.6495, 0.742, 0.6549], ["O", 0.1534, 0.3011, 0.6061], ["O", 0.9834, 0.133, 0.8234], ["La", 0.1847, 0.9503, 0.6949], ["O", 0.4945, 0.6232, 0.8665], ["La", 0.0736, 0.2357, 0.695], ["O", 0.1942, 0.3211, 0.9632], ["O", 0.13, 0.8654, 0.8511], ["O", 0.8466, 0.0259, 0.6946], ["La", 0.026, 0.2921, 0.9345], ["La", 0.7031, 0.3532, 0.7474], ["O", 0.6455, 0.047, 0.6552], ["La", 0.9885, 0.7272, 0.6259], ["O", 0.8469, 0.8814, 0.8553], ["Lu", 0.5971, 0.5442, 0.6354], ["O", 0.5405, 0.5029, 0.9621], ["O", 0.8356, 0.1691, 0.9636], ["O", 0.0699, 0.0864, 0.6588], ["O", 0.7519, 0.6293, 0.7477], ["La", 0.7976, 0.5137, 0.9467], ["La", 0.0606, 0.9396, 0.9434], ["La", 0.0084, 0.7089, 0.7548], ["La", 0.9125, 0.7232, 0.8758], ["O", 0.9852, 0.9603, 0.6082], ["O", 0.1998, 0.8807, 0.6061], ["O", 0.0905, 0.7984, 0.9107], ["O", 0.7755, 0.6398, 0.6053], ["O", 0.9999, 0.5027, 0.9611], ["O", 0.2153, 0.1313, 0.7996], ["Lu", 0.1344, 0.4618, 0.7531], ["La", 0.0605, 0.5693, 0.6928], ["O", 0.0466, 0.9265, 0.7341], ["O", 0.5405, 0.7352, 0.8028], ["La", 0.6288, 0.0642, 0.9397], ["O", 0.2739, 0.1122, 0.9644], ["O", 0.3993, 0.8411, 0.8527], ["O", 0.6873, 0.1228, 0.7497], ["La", 0.3201, 0.9424, 0.8838], ["Lu", 0.4283, 0.401, 0.8654], ["La", 0.1921, 0.3462, 0.8149], ["La", 0.8447, 0.1397, 0.7822], ["O", 0.2623, 0.198, 0.7064], ["O", 0.69, 0.2951, 0.7002], ["O", 0.0359, 0.2227, 0.7428], ["O", 0.8287, 0.5214, 0.8554], ["La", 0.4651, 0.2035, 0.8082], ["O", 0.4252, 0.4473, 0.6656], ["O", 0.2093, 0.3352, 0.862], ["La", 0.4393, 0.636, 0.6895], ["O", 0.3618, 0.7738, 0.9103], ["O", 0.3946, 0.4313, 0.9087], ["O", 0.4766, 0.231, 0.8584], ["O", 0.7163, 0.4918, 0.906], ["O", 0.0141, 0.3626, 0.7888], ["La", 0.8184, 0.9694, 0.646], ["O", 0.5167, 0.0798, 0.6037], ["O", 0.9558, 0.4891, 0.7371], ["O", 0.1757, 0.8285, 0.9639], ["La", 0.4073, 0.9122, 0.6356], ["O", 0.0242, 0.7394, 0.6697], ["La", 0.4828, 0.2709, 0.6826], ["O", 0.4891, 0.1249, 0.9122], ["La", 0.0067, 0.9372, 0.8148], ["O", 0.2095, 0.4886, 0.7105], ["O", 0.9975, 0.5145, 0.6085], ["O", 0.6503, 0.3906, 0.6462], ["La", 0.2106, 0.1341, 0.6247], ["O", 0.7858, 0.1643, 0.9064], ["La", 0.6019, 0.8182, 0.843], ["La", 0.427, 0.2866, 0.9366], ["O", 0.1828, 0.7693, 0.7203], ["O", 0.2905, 0.6797, 0.6638], ["La", 0.1945, 0.4964, 0.6301], ["O", 0.1573, 0.5471, 0.8337], ["O", 0.8217, 0.1406, 0.6079], ["O", 0.86, 0.9383, 0.7776], ["O", 0.4213, 0.0299, 0.71], ["La", 0.8093, 0.8639, 0.7343], ["La", 0.258, 0.5765, 0.8755], ["La", 0.2322, 0.1876, 0.7534], ["O", 0.7098, 0.3189, 0.7945], ["La", 0.3968, 0.8741, 0.7476], ["O", 0.3431, 0.7001, 0.6061], ["La", 0.9481, 0.1383, 0.8701], ["La", 0.2412, 0.775, 0.8147], ["O", 0.4501, 0.4553, 0.6052], ["Lu", 0.1788, 0.6784, 0.9373], ["O", 0.6314, 0.2844, 0.9623], ["O", 0.5582, 0.8148, 0.7227], ["O", 0.3386, 0.0728, 0.6545], ["O", 0.4807, 0.3106, 0.7631]]}, "structure_after_r2scan": {"lattice_angstrom": [[9.567, 5.524, 0.0], [-9.567, 5.524, 0.0], [0.0, 0.0, 49.286]], "sites_fractional": [["Ga", 0.9953, 0.4973, 0.572], ["Ga", 0.1704, 0.8364, 0.5695], ["Ga", 0.994, 0.987, 0.5717], ["Ga", 0.1658, 0.3284, 0.5709], ["Ga", 0.332, 0.6727, 0.5704], ["Ga", 0.3389, 0.1596, 0.5638], ["Ga", 0.4909, 0.5024, 0.5697], ["Ga", 0.6651, 0.8339, 0.5628], ["Ga", 0.5031, 0.0154, 0.5686], ["Ga", 0.6522, 0.3129, 0.5686], ["Ga", 0.8196, 0.6572, 0.5692], ["Ga", 0.8376, 0.1658, 0.5724], ["N", 0.1617, 0.6653, 0.5569], ["N", 0.3312, 0.9936, 0.553], ["N", 0.1662, 0.1579, 0.5573], ["N", 0.326, 0.5014, 0.5561], ["N", 0.5009, 0.842, 0.5567], ["N", 0.4984, 0.3354, 0.5565], ["N", 0.6586, 0.6642, 0.5549], ["N", 0.836, 0.9991, 0.5567], ["N", 0.676, 0.166, 0.5547], ["N", 0.8209, 0.4881, 0.5578], ["N", 0.9941, 0.8229, 0.5568], ["N", 0.0008, 0.3325, 0.5577], ["Ga", 0.1654, 0.6659, 0.5175], ["Ga", 0.3323, 0.9976, 0.5147], ["Ga", 0.1652, 0.1657, 0.517], ["Ga", 0.3313, 0.5001, 0.5172], ["Ga", 0.4981, 0.8342, 0.5164], ["Ga", 0.5013, 0.3353, 0.5161], ["Ga", 0.666, 0.6652, 0.5157], ["Ga", 0.8358, 0.0024, 0.5166], ["Ga", 0.669, 0.1669, 0.5161], ["Ga", 0.8329, 0.4986, 0.5176], ["Ga", 0.9998, 0.8323, 0.5174], ["Ga", 1.0, 0.3337, 0.518], ["N", 0.0, 0.5, 0.5036], ["N", 0.1667, 0.8333, 0.5036], ["N", 0.0, 0.0, 0.5036], ["N", 0.1667, 0.3333, 0.5036], ["N", 0.3333, 0.6667, 0.5036], ["N", 0.3333, 0.1667, 0.5036], ["N", 0.5, 0.5, 0.5036], ["N", 0.6667, 0.8333, 0.5036], ["N", 0.5, 0.0, 0.5036], ["N", 0.6667, 0.3333, 0.5036], ["N", 0.8333, 0.6667, 0.5036], ["N", 0.8333, 0.1667, 0.5036], ["Ga", 0.0, 0.5, 0.4639], ["Ga", 0.1667, 0.8333, 0.4639], ["Ga", 0.0, 0.0, 0.4639], ["Ga", 0.1667, 0.3333, 0.4639], ["Ga", 0.3333, 0.6667, 0.4639], ["Ga", 0.3333, 0.1667, 0.4639], ["Ga", 0.5, 0.5, 0.4639], ["Ga", 0.6667, 0.8333, 0.4639], ["Ga", 0.5, 0.0, 0.4639], ["Ga", 0.6667, 0.3333, 0.4639], ["Ga", 0.8333, 0.6667, 0.4639], ["Ga", 0.8333, 0.1667, 0.4639], ["N", 0.1667, 0.6667, 0.4509], ["N", 0.3333, 1.0, 0.4509], ["N", 0.1667, 0.1667, 0.4509], ["N", 0.3333, 0.5, 0.4509], ["N", 0.5, 0.8333, 0.4509], ["N", 0.5, 0.3333, 0.4509], ["N", 0.6667, 0.6667, 0.4509], ["N", 0.8333, 1.0, 0.4509], ["N", 0.6667, 0.1667, 0.4509], ["N", 0.8333, 0.5, 0.4509], ["N", 0.0, 0.8333, 0.4509], ["N", 1.0, 0.3333, 0.4509], ["Ga", 0.1667, 0.6667, 0.4112], ["Ga", 0.3333, 1.0, 0.4112], ["Ga", 0.1667, 0.1667, 0.4112], ["Ga", 0.3333, 0.5, 0.4112], ["Ga", 0.5, 0.8333, 0.4112], ["Ga", 0.5, 0.3333, 0.4112], ["Ga", 0.6667, 0.6667, 0.4112], ["Ga", 0.8333, 1.0, 0.4112], ["Ga", 0.6667, 0.1667, 0.4112], ["Ga", 0.8333, 0.5, 0.4112], ["Ga", 0.0, 0.8333, 0.4112], ["Ga", 1.0, 0.3333, 0.4112], ["N", 0.0, 0.5, 0.3982], ["N", 0.1667, 0.8333, 0.3982], ["N", 0.0, 0.0, 0.3982], ["N", 0.1667, 0.3333, 0.3982], ["N", 0.3333, 0.6667, 0.3982], ["N", 0.3333, 0.1667, 0.3982], ["N", 0.5, 0.5, 0.3982], ["N", 0.6667, 0.8333, 0.3982], ["N", 0.5, 0.0, 0.3982], ["N", 0.6667, 0.3333, 0.3982], ["N", 0.8333, 0.6667, 0.3982], ["N", 0.8333, 0.1667, 0.3982], ["Ga", 0.0, 0.5, 0.3585], ["Ga", 0.1667, 0.8333, 0.3585], ["Ga", 0.0, 0.0, 0.3585], ["Ga", 0.1667, 0.3333, 0.3585], ["Ga", 0.3333, 0.6667, 0.3585], ["Ga", 0.3333, 0.1667, 0.3585], ["Ga", 0.5, 0.5, 0.3585], ["Ga", 0.6667, 0.8333, 0.3585], ["Ga", 0.5, 0.0, 0.3585], ["Ga", 0.6667, 0.3333, 0.3585], ["Ga", 0.8333, 0.6667, 0.3585], ["Ga", 0.8333, 0.1667, 0.3585], ["N", 0.1667, 0.6667, 0.3455], ["N", 0.3333, 1.0, 0.3455], ["N", 0.1667, 0.1667, 0.3455], ["N", 0.3333, 0.5, 0.3455], ["N", 0.5, 0.8333, 0.3455], ["N", 0.5, 0.3333, 0.3455], ["N", 0.6667, 0.6667, 0.3455], ["N", 0.8333, 1.0, 0.3455], ["N", 0.6667, 0.1667, 0.3455], ["N", 0.8333, 0.5, 0.3455], ["N", 0.0, 0.8333, 0.3455], ["N", 1.0, 0.3333, 0.3455], ["H", 0.3333, 1.0, 0.3248], ["H", 0.1667, 0.1667, 0.3248], ["H", 0.3333, 0.5, 0.3248], ["H", 0.5, 0.8333, 0.3248], ["H", 0.6667, 0.6667, 0.3248], ["H", 0.6667, 0.1667, 0.3248], ["H", 0.8333, 0.5, 0.3248], ["H", 0.0, 0.8333, 0.3248], ["H", 1.0, 0.3333, 0.3248], ["Ga", 0.0027, 0.5026, 0.9975], ["Ga", 0.172, 0.8317, 0.0005], ["Ga", 0.0013, 0.0033, 0.0092], ["Ga", 0.1749, 0.3371, 0.9996], ["Ga", 0.3321, 0.6622, 0.999], ["Ga", 0.3281, 0.1621, 0.9989], ["Ga", 0.5067, 0.5021, 0.9982], ["Ga", 0.666, 0.838, 0.9967], ["Ga", 0.5, 0.9989, 0.0081], ["Ga", 0.6625, 0.3292, 0.9985], ["Ga", 0.8369, 0.6804, 0.9985], ["Ga", 0.8432, 0.1734, 0.9998], ["N", 0.1674, 0.6642, 0.0133], ["N", 0.3344, 0.0009, 0.0143], ["N", 0.1689, 0.1683, 0.0148], ["N", 0.3416, 0.5024, 0.0131], ["N", 0.499, 0.8311, 0.0133], ["N", 0.4972, 0.3297, 0.0122], ["N", 0.6694, 0.6747, 0.0122], ["N", 0.8319, 0.0008, 0.0132], ["N", 0.6706, 0.1672, 0.0131], ["N", 0.8316, 0.5038, 0.0105], ["N", 0.0061, 0.8371, 0.014], ["N", 0.0066, 0.3396, 0.0129], ["Ga", 0.1666, 0.665, 0.0522], ["Ga", 0.3315, 0.0004, 0.0536], ["Ga", 0.1694, 0.1697, 0.0538], ["Ga", 0.3351, 0.5005, 0.0521], ["Ga", 0.4994, 0.83, 0.053], ["Ga", 0.4997, 0.3335, 0.0517], ["Ga", 0.6666, 0.6674, 0.0516], ["Ga", 0.83, 0.9995, 0.0532], ["Ga", 0.6691, 0.1693, 0.0531], ["Ga", 0.8336, 0.5008, 0.051], ["Ga", 0.0003, 0.831, 0.0536], ["Ga", 0.002, 0.3356, 0.052], ["N", 0.0, 0.5, 0.0657], ["N", 0.1667, 0.8333, 0.0657], ["N", 0.0, 0.0, 0.0657], ["N", 0.1667, 0.3333, 0.0657], ["N", 0.3333, 0.6667, 0.0657], ["N", 0.3333, 0.1667, 0.0657], ["N", 0.5, 0.5, 0.0657], ["N", 0.6667, 0.8333, 0.0657], ["N", 0.5, 0.0, 0.0657], ["N", 0.6667, 0.3333, 0.0657], ["N", 0.8333, 0.6667, 0.0657], ["N", 0.8333, 0.1667, 0.0657], ["Ga", 0.0, 0.5, 0.1054], ["Ga", 0.1667, 0.8333, 0.1054], ["Ga", 0.0, 0.0, 0.1054], ["Ga", 0.1667, 0.3333, 0.1054], ["Ga", 0.3333, 0.6667, 0.1054], ["Ga", 0.3333, 0.1667, 0.1054], ["Ga", 0.5, 0.5, 0.1054], ["Ga", 0.6667, 0.8333, 0.1054], ["Ga", 0.5, 0.0, 0.1054], ["Ga", 0.6667, 0.3333, 0.1054], ["Ga", 0.8333, 0.6667, 0.1054], ["Ga", 0.8333, 0.1667, 0.1054], ["N", 0.1667, 0.6667, 0.1184], ["N", 0.3333, 1.0, 0.1184], ["N", 0.1667, 0.1667, 0.1184], ["N", 0.3333, 0.5, 0.1184], ["N", 0.5, 0.8333, 0.1184], ["N", 0.5, 0.3333, 0.1184], ["N", 0.6667, 0.6667, 0.1184], ["N", 0.8333, 1.0, 0.1184], ["N", 0.6667, 0.1667, 0.1184], ["N", 0.8333, 0.5, 0.1184], ["N", 0.0, 0.8333, 0.1184], ["N", 1.0, 0.3333, 0.1184], ["Ga", 0.1667, 0.6667, 0.1581], ["Ga", 0.3333, 1.0, 0.1581], ["Ga", 0.1667, 0.1667, 0.1581], ["Ga", 0.3333, 0.5, 0.1581], ["Ga", 0.5, 0.8333, 0.1581], ["Ga", 0.5, 0.3333, 0.1581], ["Ga", 0.6667, 0.6667, 0.1581], ["Ga", 0.8333, 1.0, 0.1581], ["Ga", 0.6667, 0.1667, 0.1581], ["Ga", 0.8333, 0.5, 0.1581], ["Ga", 0.0, 0.8333, 0.1581], ["Ga", 1.0, 0.3333, 0.1581], ["N", 0.0, 0.5, 0.1711], ["N", 0.1667, 0.8333, 0.1711], ["N", 0.0, 0.0, 0.1711], ["N", 0.1667, 0.3333, 0.1711], ["N", 0.3333, 0.6667, 0.1711], ["N", 0.3333, 0.1667, 0.1711], ["N", 0.5, 0.5, 0.1711], ["N", 0.6667, 0.8333, 0.1711], ["N", 0.5, 0.0, 0.1711], ["N", 0.6667, 0.3333, 0.1711], ["N", 0.8333, 0.6667, 0.1711], ["N", 0.8333, 0.1667, 0.1711], ["Ga", 0.0, 0.5, 0.2108], ["Ga", 0.1667, 0.8333, 0.2108], ["Ga", 0.0, 0.0, 0.2108], ["Ga", 0.1667, 0.3333, 0.2108], ["Ga", 0.3333, 0.6667, 0.2108], ["Ga", 0.3333, 0.1667, 0.2108], ["Ga", 0.5, 0.5, 0.2108], ["Ga", 0.6667, 0.8333, 0.2108], ["Ga", 0.5, 0.0, 0.2108], ["Ga", 0.6667, 0.3333, 0.2108], ["Ga", 0.8333, 0.6667, 0.2108], ["Ga", 0.8333, 0.1667, 0.2108], ["N", 0.1667, 0.6667, 0.2238], ["N", 0.3333, 1.0, 0.2238], ["N", 0.1667, 0.1667, 0.2238], ["N", 0.3333, 0.5, 0.2238], ["N", 0.5, 0.8333, 0.2238], ["N", 0.5, 0.3333, 0.2238], ["N", 0.6667, 0.6667, 0.2238], ["N", 0.8333, 1.0, 0.2238], ["N", 0.6667, 0.1667, 0.2238], ["N", 0.8333, 0.5, 0.2238], ["N", 0.0, 0.8333, 0.2238], ["N", 1.0, 0.3333, 0.2238], ["H", 0.3333, 1.0, 0.2445], ["H", 0.1667, 0.1667, 0.2445], ["H", 0.3333, 0.5, 0.2445], ["H", 0.5, 0.8333, 0.2445], ["H", 0.6667, 0.6667, 0.2445], ["H", 0.6667, 0.1667, 0.2445], ["H", 0.8333, 0.5, 0.2445], ["H", 0.0, 0.8333, 0.2445], ["H", 1.0, 0.3333, 0.2445], ["O", 0.0559, 0.1033, 0.913], ["La", 0.8186, 0.3114, 0.6417], ["O", 0.8664, 0.7304, 0.9622], ["O", 0.5066, 0.4618, 0.8223], ["O", 0.2373, 0.6979, 0.7706], ["O", 0.8022, 0.1903, 0.8447], ["O", 0.3297, 0.6508, 0.9624], ["La", 0.7147, 0.2949, 0.8764], ["La", 0.5722, 0.591, 0.7799], ["O", 0.0267, 0.737, 0.8033], ["La", 0.5036, 0.6635, 0.9326], ["La", 0.6744, 0.0764, 0.7027], ["La", 0.9534, 0.5046, 0.8171], ["O", 0.6459, 0.8656, 0.961], ["O", 0.336, 0.4635, 0.7692], ["O", 0.1177, 0.5163, 0.9084], ["O", 0.4196, 0.0074, 0.7886], ["O", 0.0472, 0.404, 0.6617], ["O", 0.6821, 0.7538, 0.6576], ["O", 0.1753, 0.3059, 0.607], ["O", 0.035, 0.1719, 0.8261], ["La", 0.2021, 0.9758, 0.6962], ["O", 0.5461, 0.661, 0.8728], ["La", 0.1098, 0.265, 0.6937], ["O", 0.1966, 0.3184, 0.9645], ["O", 0.1743, 0.8955, 0.8503], ["O", 0.8745, 0.0624, 0.6931], ["La", 0.0478, 0.3103, 0.9336], ["La", 0.7355, 0.3488, 0.7468], ["O", 0.6516, 0.0515, 0.6542], ["La", 0.9978, 0.724, 0.6266], ["O", 0.8894, 0.9097, 0.8546], ["Lu", 0.6174, 0.5638, 0.6357], ["O", 0.5484, 0.5095, 0.9619], ["O", 0.8551, 0.1812, 0.9635], ["O", 0.0873, 0.0796, 0.6606], ["O", 0.7895, 0.7041, 0.751], ["La", 0.8033, 0.5192, 0.9416], ["La", 0.0743, 0.9497, 0.9422], ["La", 0.0266, 0.7359, 0.7552], ["La", 0.965, 0.7545, 0.8702], ["O", 0.9869, 0.9678, 0.6084], ["O", 0.2033, 0.8895, 0.6056], ["O", 0.1063, 0.8123, 0.9099], ["O", 0.7858, 0.6565, 0.6053], ["O", 0.0034, 0.5097, 0.9602], ["O", 0.2607, 0.1766, 0.7988], ["Lu", 0.1578, 0.4791, 0.7537], ["La", 0.1024, 0.5994, 0.6932], ["O", 0.0805, 0.9664, 0.7395], ["O", 0.5218, 0.75, 0.8048], ["La", 0.6518, 0.0783, 0.9386], ["O", 0.291, 0.1206, 0.9633], ["O", 0.4367, 0.8598, 0.8546], ["O", 0.7329, 0.138, 0.7503], ["La", 0.3531, 0.9628, 0.8837], ["Lu", 0.4856, 0.4394, 0.8678], ["La", 0.2367, 0.3834, 0.8154], ["La", 0.8417, 0.1644, 0.7967], ["O", 0.3014, 0.2308, 0.7043], ["O", 0.7312, 0.3075, 0.6952], ["O", 0.0889, 0.2575, 0.7394], ["O", 0.868, 0.5249, 0.8583], ["La", 0.5006, 0.2402, 0.8086], ["O", 0.4241, 0.4691, 0.6614], ["O", 0.2694, 0.3786, 0.8615], ["La", 0.4761, 0.6617, 0.6924], ["O", 0.3834, 0.7929, 0.9124], ["O", 0.3925, 0.4505, 0.9108], ["O", 0.5001, 0.2438, 0.8577], ["O", 0.6629, 0.4574, 0.9049], ["O", 0.0381, 0.3791, 0.7902], ["La", 0.8373, 0.982, 0.6468], ["O", 0.5038, 0.1273, 0.5971], ["O", 0.9795, 0.5156, 0.7376], ["O", 0.1784, 0.8316, 0.9644], ["La", 0.4235, 0.9242, 0.6362], ["O", 0.065, 0.7635, 0.6687], ["La", 0.5121, 0.2806, 0.6821], ["O", 0.5163, 0.1377, 0.9117], ["La", 0.0511, 0.98, 0.8124], ["O", 0.248, 0.5241, 0.7116], ["O", 0.9872, 0.5121, 0.6089], ["O", 0.6772, 0.4135, 0.6454], ["La", 0.2162, 0.1239, 0.6254], ["O", 0.8158, 0.1884, 0.9061], ["La", 0.6322, 0.8371, 0.8426], ["La", 0.4399, 0.3011, 0.934], ["O", 0.2061, 0.8004, 0.7208], ["O", 0.344, 0.7197, 0.6647], ["La", 0.2675, 0.5126, 0.6327], ["O", 0.1822, 0.5717, 0.8349], ["O", 0.8212, 0.15, 0.6086], ["O", 0.8642, 0.9664, 0.7867], ["O", 0.4518, 0.0749, 0.713], ["La", 0.8499, 0.9358, 0.7407], ["La", 0.2913, 0.5948, 0.8761], ["La", 0.2827, 0.2317, 0.7519], ["O", 0.748, 0.3377, 0.7947], ["La", 0.4188, 0.8985, 0.7481], ["O", 0.3515, 0.7162, 0.6061], ["La", 0.9698, 0.1452, 0.87], ["La", 0.2954, 0.8015, 0.8143], ["O", 0.4696, 0.5142, 0.6053], ["Lu", 0.1928, 0.6908, 0.9366], ["O", 0.6495, 0.3014, 0.9615], ["O", 0.5809, 0.8402, 0.7245], ["O", 0.3603, 0.0814, 0.6555], ["O", 0.5342, 0.3605, 0.7627]]}, "definitions": "The barrier for holes is the channel's valence edge less the insulator's, and that for electrons is the insulator's conduction edge less the channel's. By our own rule, the glass's valence edge passes over one filled level for every 20 anions, which in oxides usually puts it 0.2 to 0.7 eV under the highest, and with nitrogen can put it further. Its conduction edge passes over up to as many empty levels that are spread over fewer than ten atoms.", "run_times": ["r²SCAN and HSE06 on the channel's crystal (4 atoms): 11 s on 16 vCPUs (Intel Xeon).", "melt, quench and vibrations of the glass with PET-MAD, 6 runs (95 atoms): 823 to 1,118 s each on 4 vCPUs (AMD EPYC, Intel Xeon).", "r²SCAN relaxation of the glass in the DFT code, 6 runs (95 atoms): 360 to 1,036 s each on 16 vCPUs (Intel Xeon).", "levels of the glass in the DFT code, once with HSE06 and twice with dielectric-dependent PBE0, 6 runs (95 atoms): 427 to 945 s each on 16 vCPUs (Intel Xeon).", "melt and quench of the insulator on the channel with PET-MAD, 10 runs (277 atoms): 819 to 1,405 s each on 16 vCPUs (AMD EPYC, Intel Xeon).", "r²SCAN relaxation of the stack in the DFT code, 10 runs (367 atoms): 796 to 1,752 s each on 16 vCPUs (Intel Xeon)."]}